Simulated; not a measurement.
{"formula": "Ba2AgSi3", "space_group": "Fmmm", "property": "orbital make-up of the electronic states", "method": {"name": "r²SCAN, with Löwdin's projections of the states", "program": "our DFT code", "known_error": "In our tests on 61 crystals, our DFT code and VASP agreed within 0.05 eV on a centre and 1 point on a share nine times in ten, but another choice of orbitals often changes a share by 10 to 60% of itself, and typically moves a centre by 0.1 eV, or by 0.3 for an early metal's d and 0.7 for a metal's p."}, "notes": ["Our DFT code projects the states on free atoms' orbitals, made orthogonal by Löwdin's method, and our own script averages over energy, so counts and shares are approximate.", "A shell's centre is the mean energy of the middle 80% of its filled states, over all its element's atoms, and its marks are the means around their 10% and 90% points. Its count includes its share of the bonds, so a formally empty shell has one too.", "Energies are from the Fermi level, and states are counted down to −12 eV, or −17 for Ba 5p and Si 3p. A shell may have gaps between its marks, so its centre is a mean and needn't be a level. Weight in a distant band can pull a mark far out, and the centre too.", "Densities of states are of both spins, and are converged to about 5%, except beside narrow peaks and in dips. Those at the Fermi level are averaged over about 0.1 eV, so beside a steep edge they take in its tail.", "The rest of the states lies in shells that aren't named, such as most elements' outer s, or in no orbital, as between the atoms. Most metals' empty p shells aren't projected on, so their neighbours' counts and shares take in part of that weight.", "The empty d shell of Ba is projected on for the shares, and not for the counts.", "The d shell of Ba is wide enough to take in part of the neighbours' states, so its weight at the Fermi level can be too high.", "These states are calculated without spin–orbit coupling, which would split Ba 5p."], "structure": {"cell": {"a": 8.626, "b": 9.969, "c": 14.893}, "sites": [["Ba", "8f", 0.25, 0.25, 0.25], ["Ba", "8h", 0, 0.2478, 0], ["Ag", "8i", 0, 0, 0.3334], ["Si", "8i", 0, 0, 0.1593], ["Si", "16n", 0.2408, 0, 0.08]], "relaxed_in": "r²SCAN", "starting_structure": "a calculated one from the Alexandria database"}, "values": {"filled_shells": {"Ba 5p": {"electrons_per_atom": 6.0, "centre_eV": -13.83, "lower_mark_eV": -14.2, "upper_mark_eV": -13.1}, "Ag 4d": {"electrons_per_atom": 9.8, "centre_eV": -5.39, "lower_mark_eV": -6.0, "upper_mark_eV": -4.7}, "Si 3p": {"electrons_per_atom": 3.5, "centre_eV": -2.75, "lower_mark_eV": -7.3, "upper_mark_eV": -0.8}}, "states_at_the_fermi_level_per_eV_per_atom": 0.17, "mean_states_per_eV_per_atom_in_ranges_from_the_fermi_level": {"−1.5 to 0 eV": 0.38, "−0.3 to 0 eV": 0.1, "0 to 0.3 eV": 0.35, "0 to 1.5 eV": 0.37}, "shares_at_the_fermi_level_percent": {"Ba 5d": 51, "Si 3p": 36, "Ag 4d": 1, "the rest": 12}, "states_at_the_fermi_level_per_eV_per_atom_of_its_element": {"Ba 5d": 0.26, "Ag 4d": 0.012, "Si 3p": 0.12}}, "ground_state": {"method": "r²SCAN", "program": "our DFT code", "energy_above_hull_meV_per_atom": 0, "magnetic_order": "none"}, "notes_on_the_results": {"notes": ["Within 1.5 eV of the Fermi level the density of states, per eV and atom and averaged over about 0.1 eV, is highest (0.64) at +0.35 eV. It stays above half of that from +0.12 to +0.68 eV. Within 1.5 eV of the Fermi level it is lowest (0.094) at −0.15 eV."]}, "run_times": {"this_property": ["Our DFT code, r²SCAN single point with density of states, 2 runs (12 atoms, 6×6×6 k-mesh, 11×11×11 k-mesh for the density of states): 29 to 39 s each on 16 vCPUs (AMD EPYC).", "Of these, the runs added for the analysis of the shells (methods run: r²SCAN) used 10 vCPU-minutes.", "Of these, the runs added for the analysis of the Fermi level (methods run: r²SCAN) used 7.7 vCPU-minutes.", "A calculation may also rest on runs that weren't added for it."]}}